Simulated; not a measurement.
{"formula": "BaGaSbF", "space_group": "P4/nmm", "property": "Bader charges", "method": {"name": "r²SCAN+rVV10, with Bader's analysis of the density", "program": "our DFT code", "known_error": "In our tests on over 100 crystals, our DFT code's and VASP's mean charges of an element differed by 0.01 e in the median, and by about 0.3 e at most, in perchlorates, where our DFT code's match a calculation with all the electrons."}, "notes": ["A Bader charge is not an oxidation state: in a salt it's usually smaller, and in an alloy it also counts how the atoms share the space.", "Our own script averages the atoms' charges, and gives any maximum of the density on a bond between two like atoms of a non-metal or metalloid to those atoms.", "Electrons between the atoms, as in an electride, count as an atom's unless the density has a maximum there.", "The values leave out spin–orbit coupling."], "values": {"mean_charges_e": {"Ba": 1.55, "Ga": 0.07, "Sb": -0.74, "F": -0.88}, "mean_basin_volumes_Å3": {"Ba": 25.9, "Ga": 20.7, "Sb": 35.6, "F": 15.0}}, "structure": {"origin_choice": 2, "cell": {"a": 4.839, "c": 8.3}, "sites": [["Ba", "2c", 0.25, 0.25, 0.3567], ["Ga", "2a", 0.75, 0.25, 0], ["Sb", "2c", 0.25, 0.25, 0.8366], ["F", "2b", 0.75, 0.25, 0.5]], "relaxed_in": "r²SCAN+rVV10", "starting_structure": "a calculated one from the Alexandria database"}, "ground_state": {"method": "r²SCAN+rVV10", "program": "our DFT code", "energy_above_hull_meV_per_atom": 59, "magnetic_order": "none"}, "run_times": {"this_property": ["Our DFT code, r²SCAN+rVV10 single point with Bader charges (8 atoms, 432 k-points): 21 s on 4 vCPUs (AMD EPYC)."]}}